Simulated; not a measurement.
{"formula": "Bi6SeO12", "space_group": "R-3", "property": "surface energy and band edges", "of": {"face": "(1 0 -1 1)", "terminations": ["O, with Se at 0.09 Å beneath it as cut", "O, with Bi at 0.49 Å beneath it as cut"]}, "method": {"name": "r²SCAN on a slab, with HSE06 for the band edges that are marked so", "program": "dft", "known_error": "In our tests on ten faces, ionisation energies were on average 0.4 eV off in HSE06 and 0.8 in r²SCAN, and up to 1.1 and 1.7 too low (MgO), and seven faces' affinities 0.3 and 0.4 eV off on average, and up to 0.9 and 1.2; the surface energy is untested."}, "notes": ["The band edges given are the crystal's own.", "Broken Se–O bonds may be left dangling, and a face that rebonds can have a far lower energy and other band edges.", "The surface stress is rough: in our test on one face of a metal, it went from 0.8 to 1.9 N/m with the mesh and the thickness.", "The slab's two sides differ, so its energy and stress are their means, and any pair of numbers is in the order of the terminations.", "The slab is bare and stoichiometric. A learned potential (PET-OMat) chose its cut and starting positions, from which r²SCAN relaxed it, with its middle held. A reconstruction may have been missed.", "The remaining notes are on the crystal's structure and ground state.", "With spin–orbit coupling a gap in r²SCAN is usually too narrow, so it needn't be nearer the real one than the gap without."], "caution": "Some of these results are doubtful; see the notes after them.", "structure": {"cell": {"a": 10.412, "c": 9.186}, "sites": [["Bi", "18f", 0.0471, 0.2372, 0.6597], ["Se", "3a", 0, 0, 0], ["O", "18f", 0.0363, 0.161, 0.8894], ["O", "18f", 0.0399, 0.203, 0.3922]], "relaxed_in": "r²SCAN", "starting_structure": "a calculated one from the Alexandria database", "slab": {"atoms": 57, "thickness_A": 19.3, "surface_cell": {"a": 6.75, "b": 6.75, "gamma": 101.0}}}, "values": {"mean_surface_energy_J_per_m2": 0.52, "ionisation_energy_eV": [6.17, 5.98], "electron_affinity_eV": [3.88, 3.69], "ionisation_energy_hse06_eV": [6.63, 6.37], "electron_affinity_hse06_eV": [3.6, 3.35], "work_function_eV": [5.44, 5.24], "mean_tensile_surface_stress_averaged_over_directions_N_per_m": -0.4, "outer_atoms_move_out_from_slab_middle_A": [{"O": 0.0}, {"O": -0.11}]}, "ground_state": {"method": "r²SCAN", "program": "dft", "energy_above_hull_meV_per_atom": 103, "magnetic_order": "none"}, "notes_on_the_results": {"notes": ["Relaxing moves O atoms by up to 1.1 Å, so the values are of a face that has rearranged, and may no longer end as it was cut.", "The slab has no gap, because its faces have states of their own or charge passes between them. Moments or a larger reconstruction could open a gap and lower the energy.", "HSE06 was run on a mesh that is coarse for a slab with no gap, so its band edges are less sure.", "The cut breaks 6.7 Bi–O (2.24 to 2.67 Å) and 4.5 Se–O (1.83 Å) bonds per nm², besides 9.0 Bi–O (2.91 to 2.92 Å) contacts, for the two new faces together.", "The values leave out spin–orbit coupling, which takes the crystal's gap from 2.29 to 2.16 eV, and can move both band edges.", "Another cut of this face, which the learned potential puts about as low or lower, wasn't calculated to the end or failed a check.", "The remaining notes are on the crystal's structure and ground state.", "Without spin–orbit coupling, a wide gap in r²SCAN of an oxide of Bi is typically within about 10% of the measured edge of absorption."]}, "run_times": {"this_property": ["The learned potential PET-OMat, first guess at the structure, which DFT may not use (19 atoms): 12 s on 4 vCPUs (Intel Xeon).", "The learned potential PET-OMat, screening and relaxations of candidate slabs, 3 runs (at most 128 atoms): from 3.8 min (1 face) to 11 min (14 faces) on 16 vCPUs (AMD EPYC), summing to 19 min.", "r²SCAN relaxation in a fixed cell (57 atoms, 6 k-points, cell with vacuum, 10 steps): 2.9 min on 16 vCPUs (Intel Xeon).", "r²SCAN relaxation in a fixed cell (114 atoms, 3 k-points, cell with vacuum, 10 steps): 6 s on one H100 GPU.", "r²SCAN single point, 4 runs: from 11 s (19 atoms, 45 k-points) to 69 s (57 atoms, 9 k-points, cell with vacuum) on 4 vCPUs, summing to 2.6 min.", "r²SCAN single point (114 atoms, 3 k-points, cell with vacuum): 60 s on 16 vCPUs (AMD EPYC).", "r²SCAN relaxation in a fixed cell, 6 runs (cell with vacuum): from 33 s (76 atoms, 6 k-points, 5 steps) to 3.9 min (171 atoms, 3 k-points, 14 steps) on 16 vCPUs (AMD EPYC), summing to 11 min.", "r²SCAN single point, 16 runs: from 12 s (57 atoms, 4 k-points, cell with vacuum) to 10 min (114 atoms, 45 k-points, cell with vacuum) on 16 vCPUs (AMD EPYC), summing to 40 min.", "r²SCAN single point (19 atoms, 36 k-points): 16 s on 4 vCPUs (AMD EPYC).", "r²SCAN single point with band energies, 2 runs (cell with vacuum): 58 s (76 atoms, 9 k-points, bands at 20 k-points) and 2.9 min (171 atoms, 3 k-points, bands at 11 k-points) on 16 vCPUs (AMD EPYC).", "r²SCAN single point with band energies, 2 runs (19 atoms, bands at 1 k-point): 8 s (3×3×3 k-mesh) and 11 s (54 k-points) on 4 vCPUs (AMD EPYC).", "HSE06 single point with band energies (19 atoms, 54 k-points, bands at 2 k-points): 29 s on 16 vCPUs (AMD EPYC).", "HSE06 single point, 3 runs (cell with vacuum): from 74 s (57 atoms, 4 k-points) to 3.0 min (114 atoms, 2 k-points) on 16 vCPUs (AMD EPYC), summing to 5.8 min.", "Together these used 23 vCPU-hours and 6 s of an H100.", "These runs were for 6 cuts of its faces together."]}}